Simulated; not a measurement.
{"formula": "HgZn3Se4", "space_group": "Pmn2_1", "property": "dielectric response", "method": {"name": "r²SCAN perturbation theory for the field, and r²SCAN+rVV10 finite displacements for the vibrations, at 0 K", "program": "dft", "known_error": "In our tests against measurements, in r²SCAN, electronic permittivities of main-group and closed-shell compounds were typically 4% too high (65 crystals), and static ones under 20 were 4% off (85, mostly measured at room temperature)."}, "notes": ["In our tests on crystals that have gaps under 1.5 eV and no Pb or Bi, the electronic permittivity was up to 40% off.", "The indices and the reflectance, at normal incidence, hold well below the gap and above the vibrations, and the polarisability is by Clausius and Mossotti's relation. A single permittivity is a mean over directions, and the single index and the reflectance follow from the mean electronic permittivity. The principal indices are listed lowest first, and the birefringence is their spread.", "Tensors have x along a and y in the plane of a and b, and a Born tensor is that of the atom at its site's listed position, with a row for each direction of the field. An element's sites are numbered in the structure's order.", "The listed frequencies are harmonic, at Γ and transverse, with each degenerate set given once. Stability away from Γ wasn't calculated.", "The static permittivity is for a cell that keeps its shape, so it leaves out any part from a piezoelectric strain.", "The values leave out spin–orbit coupling.", "The remaining notes are on the crystal's structure and ground state.", "Without spin–orbit coupling, a narrow gap in r²SCAN+rVV10 of a compound of Sb, Te, Hg or Tl can be too wide as well as too narrow."], "caution": "Some of these results are doubtful; see the notes after them.", "structure": {"cell": {"a": 8.127, "b": 7.031, "c": 6.69}, "sites": [["Hg", "2a", 0, 0.1651, 0], ["Zn", "2a", 0, 0.8261, 0.4948], ["Zn", "4b", 0.2495, 0.3357, 0.4927], ["Se", "2a", 0, 0.161, 0.3953], ["Se", "2a", 0, 0.8109, 0.86], ["Se", "4b", 0.2364, 0.6579, 0.3583]], "relaxed_in": "r²SCAN+rVV10", "starting_structure": "a calculated one from the Alexandria database"}, "values": {"static_permittivity": 11.3, "electronic_permittivity": 7.17, "ionic_permittivity": 4.08, "refractive_index": 2.68, "principal_refractive_indices": [2.658, 2.676, 2.698], "birefringence": 0.04, "reflectance_below_the_gap": 0.208, "electronic_polarisability_Å3_per_formula_unit": 30.7, "static_permittivity_tensor": [[11.1, 0, 0], [0, 10.9, 0], [0, 0, 11.7]], "electronic_permittivity_tensor": [[7.16, 0, 0], [0, 7.07, 0], [0, 0, 7.28]], "born_charges_e": [{"site": "Hg", "mean": 2.55, "tensor": [[2.53, 0, 0], [0, 2.46, 0.03], [0, 0.01, 2.65]]}, {"site": "Zn1", "mean": 2.05, "tensor": [[2.0, 0, 0], [0, 2.01, 0.19], [0, -0.16, 2.13]]}, {"site": "Zn2", "mean": 2.06, "tensor": [[2.02, 0.13, -0.18], [-0.16, 2.03, -0.09], [0.18, 0.08, 2.14]]}, {"site": "Se1", "mean": -2.14, "tensor": [[-2.1, 0, 0], [0, -2.16, -0.01], [0, 0.01, -2.16]]}, {"site": "Se2", "mean": -2.17, "tensor": [[-2.11, 0, 0], [0, -2.09, -0.03], [0, 0.02, -2.3]]}, {"site": "Se3", "mean": -2.21, "tensor": [[-2.18, -0.06, -0.01], [0.06, -2.14, -0.01], [0.03, 0.01, -2.3]]}], "infrared_active_frequencies_cm-1": [33, 42, 42, 51, 51, 61, 72, 74, 83, 86, 126, 137, 144, 151, 155, 156, 170, 173, 180, 180, 182, 186, 189, 195, 205, 207, 209, 213, 213, 214, 216, 220, 222, 224, 228], "permittivity_that_each_adds": [0.0, 0.23, 0.0, 0.26, 0.3, 0.0, 0.01, 0.0, 0.02, 0.0, 0.03, 0.03, 0.24, 0.01, 0.0, 0.16, 0.0, 0.46, 0.03, 0.0, 0.03, 0.62, 0.3, 0.0, 0.0, 0.43, 0.37, 0.17, 0.0, 0.04, 0.0, 0.03, 0.16, 0.0, 0.13], "other_optical_frequencies_cm-1": [30, 48, 70, 78, 122, 162, 203, 211, 216, 218], "highest_polar_longitudinal_frequency_cm-1": 244}, "ground_state": {"method": "r²SCAN+rVV10", "program": "dft", "energy_above_hull_meV_per_atom": 15, "magnetic_order": "none"}, "notes_on_the_results": {"notes": ["The least direct gap is only 1.12 eV in r²SCAN+rVV10, whose gaps are usually too narrow, so the electronic permittivity and the figures that grow with it may be too large. In our tests r²SCAN's ε∞ was 7% above measurement in GaAs, but 29% in Cu₂O, whose band edge has d states.", "Of the 4.08 that the ions add to the mean permittivity, 0.62 comes from the vibration at 186 cm⁻¹ (kinetic energy 51% Zn and 47% Se), 0.46 from that at 173 cm⁻¹ (80% Se and 12% Zn) and 0.43 from that at 207 cm⁻¹ (54% Se and 46% Zn). The lowest vibration that adds 0.1 or more is at 42 cm⁻¹ (47% Hg, 27% Se and 26% Zn), and adds 0.23. The polar vibrations' mean frequency, weighted by what each adds and taken over inverse squares, is 95 cm⁻¹.", "The lowest optical vibration's kinetic energy is 71% Hg and 22% Se, and the highest one's 61% Se and 39% Zn."]}, "run_times": {"this_property": ["r²SCAN+rVV10 finite-difference Γ-point phonons with their ground state (16 atoms, 72 k-points): 5.4 min on 16 vCPUs (AMD EPYC).", "r²SCAN DFPT permittivity and Born charges with their ground state (16 atoms, 72 k-points, 294-point k-mesh for the density and further k-points of its own for the field's response): 3.8 min on 16 vCPUs (AMD EPYC).", "Together these used 2.4 vCPU-hours."]}}